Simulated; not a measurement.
{"step": "RuF5* → RuF4* + F*", "covered_by": "I*, 4 in the cell, or 4.1 a nm²", "face": "CsCl-type RuSi(110)", "about": "Part of a network of reactions for the thermal atomic layer deposition of RuSi on itself. The slab was cut from the crystal at rev-vdW-DF2's lattice (a = 2.931 Å), and is 6.3 Å thick, with its lowest 50% of atoms held and Ru and Si outermost. In rev-vdW-DF2 it had the lowest surface energy of 8 endings of 5 low-index faces that aren't polar, each in its smallest cell, at chemical potentials midway between those of the film's equilibria with its two neighbouring solids. In rev-vdW-DF2's tests of this slab with Cl, CO and an adatom, a finer k-mesh than the energies' moved an energy of adsorption by up to 0.03 eV (1.5%), a wider cell (where the site was the same) by 0.02 eV (1.1%), and more held layers by 0.04 eV (2.2%), where the percentages are of those energies' mean size. The film is taken to be this form of the crystal, though it may grow in another, or be amorphous.", "method": "Plane-wave PAW DFT in our DFT code. rev-vdW-DF2 made the structures and vibrations, from starts that learned potentials proposed, and r²SCAN+rVV10, optB88-vdW and RPBE are single points on those structures. optB88-vdW is close kin to rev-vdW-DF2, so their agreement shows little. RPBE has no dispersion, so it binds large fragments too weakly, to the slab and to each other. A star marks what is adsorbed. Energies are electronic, with no zero-point energy unless they say so. PET-MAD ran with D3 dispersion. The slab is Ru32Si32, with its lowest 32 atoms held, in a cell of 0.97 nm² by 22.5 Å, with a dipole correction. Its k-mesh is 2×2 shifted for structures and 3×3 for energies, which are extrapolated from a Gaussian smearing of 0.2 eV. Each energy had a search for lower electronic states. rev-vdW-DF2's also tested for a magnet, and the other methods have spin only where it found one. In a bond or a structure the slab's atoms are marked (s) and the layer's (l), and z is from the slab's highest atom under the layer alone. Atoms count as bonded within 1.22 times the sum of their covalent radii plus 0.1 Å, and hollows of different stacking aren't told apart. Wavenumbers are with the slab held still, so by the reduced mass the stretch of a bond to one of its atoms is too low, by up to about half where that atom is much the lighter. The layer is held still too, so the stretch of a heavy atom's bond to one of its light atoms can be several times too low. The layer's copies are spectators, and whatever the equation names is added to them. Every structure has that same count, which stay whole on the slab but are arranged anew, and its energy is taken against the layer alone, as its own search arranged it, which needn't be the lowest way. What is added can squeeze the spectators into the rest of a small cell, which can cost more than on a wide face at this coverage. Only a metal atom that is added, bare or in a complex, may bond to spectators, and not if one of its ligands is their like. Any other bond to one counts as another species, and so as another step. Whether such a layer would form, or last at a process's temperature, isn't tested here. Each reactant and product is at its lowest found, in a cell of its own with the whole layer. But RuF5* was sought by landing the free molecule, so a lower form may lie behind a barrier. A path may pass through such a form, and the values still count from the given one.", "the_layer_alone_in_rev-vdW-DF2": {"copies_by_their_bonds": {"I to 2 Ru and 1 Si": 4}}, "search": "The learned potential PET-MAD began 18 scans and 40 guesses with the bonds half made, tried tops in 112 further arrangements of the spectators, and refined the lowest. DFT tried 2 of its lowest paths, and a lower one may exist. Moves between sites, of the spectators too, are taken to be faster than the step.", "known_errors": ["Against 15 barriers of small molecules on Ru, Rh, Ir and NiAl, derived from measurements (three are those of functionals that match molecular beams, one of them RPBE), the mean absolute error was 0.41 eV (46% of the mean size) in rev-vdW-DF2, 0.50 (55%) in r²SCAN+rVV10, 0.35 (39%) in optB88-vdW and 0.16 (18%) in RPBE. On average rev-vdW-DF2 put the 7 from the gas 0.56 eV (77%) too low, the 5 splittings on the surface 0.29 eV (31%) too low and the 3 recombinations 0.28 eV (22%) too high. In rev-vdW-DF2, 29 differences between them of over 0.2 eV (0.87 on average) were 58% off, and 86% had the right sign. So rev-vdW-DF2 missed our pass mark (0.2 eV and 25%, with differences under 50% off and 85% right in sign). RPBE met it. Trends between faces are barely tested. No measured case had a halogen, a precursor or a large ligand, or was on Mo or a silicide.", "In all 26 whole reactions that were checked against tabulated enthalpies (of metal halides, carbonyls and RuO₄), all four methods put the way from the gaseous precursor to the film too far uphill, by a mean 1.6 to 1.9 eV a molecule (47% to 57% of the mean size). Their spread doesn't show this error, and how it's shared among the steps is unknown.", "That check is of clean faces. Among spectators only two values were checked, water's binding among O on Ru and CO's barrier to burning among O on Rh (with 0.44 of a layer, against the measured 0.5), and the mean absolute error was 0.18 eV (20% of the mean size) in rev-vdW-DF2, 0.33 (37%) in r²SCAN+rVV10, 0.18 (21%) in optB88-vdW and 0.27 (30%) in RPBE. These are too few for a pass.", "A lower arrangement may exist. A fragment that is no step's reactant has seldom had such a start.", "Of 161 random states and tops on covered faces, a search twice as long from another seed found one lower by over 0.1 eV for 29 (18%), by 1.12 eV at most, and only a higher one for 25. It found one for 1 of the 2 that had none.", "In 14 random cases with no spin in the narrower cells, VASP's r²SCAN+rVV10 gave the saddles' heights over their two ends within 0.008 eV of this program's on average (1.0% of their mean size), and 0.04 eV at worst."], "outcome": "On the lowest proposed path DFT found no saddle, and its start relaxed straight to the products. The top is no stationary point: DFT relaxed it with its reacting coordinates held where PET-MAD's path was highest, and with springs on any other bond within the adsorbate that was about to part.", "top_above_the_reactants_eV": {"covered": {"rev-vdW-DF2": 0.0, "r²SCAN+rVV10": 0.09, "optB88-vdW": -0.03, "RPBE": 0.1, "range": "0.13 eV, of values near zero (0.12 eV without RPBE)"}, "clean": {"rev-vdW-DF2": 0.56, "r²SCAN+rVV10": 0.78, "optB88-vdW": 0.89, "RPBE": 0.99}}, "top_above_the_free_molecule_eV": {"covered": {"r²SCAN+rVV10": -3.08, "optB88-vdW": -3.32, "RPBE": -0.97, "signs": "agree"}, "clean": {"rev-vdW-DF2": -3.6, "r²SCAN+rVV10": -3.76, "optB88-vdW": -3.78, "RPBE": -2.17}}, "entrance": "PET-MAD pressed the molecule through the layer onto the slab and lifted it off in several ways, and DFT relaxed only the highest point of the lowest one or two, with the height of its centre held and springs that keep its bonds from stretching far, which can raise it. A point whose layer then moved by over 0.8 Å is passed over, so the easiest way in may be lower. It lay 4.2 Å from the slab, and at -0.83 eV against the free molecule in rev-vdW-DF2. So no clear barrier over the gas was seen, but the potential may hide one further in.", "rates": {"about": "By transition-state theory, at kT/h over the highest in free energy of the top and the two sides, with no tunnelling, diffusion or count of equivalent paths. Where two fragments meet, a constant is per site, and is to be multiplied by both coverages. The adsorbate's atoms vibrate harmonically on a rigid slab, with imaginary modes and those under 50 cm⁻¹ raised to that, which understates the entropy of what is loosely bound. They leave out the layer's own vibrations and the entropy of its arrangements. The products apart have no energy here, so no rise to them is counted.", "°C": [200, 300, 400], "forward": {"rev-vdW-DF2_zero_point_change_to_the_top_eV": -0.02, "rev-vdW-DF2_prefactor_over_the_top_at_300_°C_per_s": "7.6e+12", "log10_rate_constant_per_s": {"rev-vdW-DF2": [13.0, 13.1, 13.1], "r²SCAN+rVV10": [12.2, 12.3, 12.4], "optB88-vdW": [13.0, 13.1, 13.1], "RPBE": [12.0, 12.2, 12.3], "range": [1.0, 0.9, 0.8], "range_without_RPBE": [0.8, 0.8, 0.7]}}, "from_the_gas": {"about": "Of an ideal gas that is trapped at every collision, and then either leaves or takes this step, on 15 sites a nm². It assumes a free way to where the path begins, which may be a ready hole in the layer, so the real chance may be orders of magnitude lower.", "collisions_per_site_and_s_at_10_Pa": [5800.0, 5200.0, 4800.0], "log10_chance_per_collision_if_the_way_in_is_free": {"rev-vdW-DF2": [0.0, 0.0, 0.0], "r²SCAN+rVV10": [0.0, 0.0, 0.0], "optB88-vdW": [0.0, 0.0, 0.0], "RPBE": [0.0, 0.0, -0.1], "range": [0.0, 0.0, 0.1], "range_without_RPBE": [0.0, 0.0, 0.0]}}}, "in_rev-vdW-DF2": {"apart": {"RuF5*": "Ru to 2 Ru and 2 Si; F to 1 Si (×2); F to 1 Ru (×2)"}, "along_the_path": {"top": {"eV_against_the_top_on_the_structures_mesh": 0.0, "parting_Ru1–F4_Å": 2.49, "bonded": "Ru to 2 Ru and 1 Si; F to 1 Si (×2); F to 1 Ru (×2)"}, "after": {"eV_against_the_top_on_the_structures_mesh": -0.79, "parting_Ru1–F4_Å": 3.67, "bonded": "Ru to 2 Ru and 1 Si; F to 1 Si (×2); F to 1 Ru (×2); Ru to a spectator's I"}}, "at_the_top": {"bonds_to_the_slab_Å": {"Ru1–Si(s)": [2.38], "Ru1–Ru(s)": [2.77, 2.81], "F2–Si(s)": [1.74], "F4–Si(s)": [1.69], "F5–Ru(s)": [2.15], "F6–Ru(s)": [2.14]}, "own_bonds_Å": {"Ru1–F2": 2.27, "Ru1–F3": 1.9, "Ru1–F5": 1.96, "Ru1–F6": 1.95}, "bader_charge_e": -2.27, "bader_charges_e": {"Ru1": 1.09, "F2": -0.82, "F3": -0.56, "F4": -0.84, "F5": -0.57, "F6": -0.56}, "work_function_eV": {"the_layer_alone": 4.88, "with_it": 5.78}, "wavenumbers_cm-1": "17 93 108 138 154 161 164 190 240 280 300 310 314 433 490 511 519 586", "to_the_nearest_spectators_Å": ["F6–I(l) 3.04", "F5–I(l) 3.09", "Ru1–I(l) 3.64"], "structure_Å": "Ru1 0.00 0.00 2.04; F2 1.99 1.09 2.08; F3 0.34 -0.29 3.89; F4 -0.51 -2.44 2.09; F5 -1.92 -0.38 2.15; F6 -0.40 1.90 2.12; Si(s) 0.82 -0.66 -0.09; Ru(s) -0.17 1.85 -0.01; Ru(s) -1.86 -0.54 0.00; Si(s) 2.37 1.65 0.48; Si(s) -0.86 -2.92 0.51; I(l) -2.52 4.05 2.53; I(l) -4.72 0.86 2.52; I(l) 2.91 -2.16 2.29"}}, "doubts": ["Some of these results are doubtful; see the notes after them."], "notes_on_the_results": {"doubts": ["RuF5*, with the layer, moves an atom of the slab by about 0.83 Å, so it doesn't simply lie on the face as that was cut.", "In rev-vdW-DF2 1 of 4 starts of RuF5* didn't stay as they were. The lowest of those became RuF4* + F*, 0.87 eV below the given state, which may be short-lived.", "On PET-MAD 6 of 56 starts of RuF5* broke up, so it may split where it reaches the slab, as most of those starts put it in a ready hole in the layer. Its state is only the lowest that stayed whole.", "In rev-vdW-DF2 1 of 5 starts of RuF5* on the clean face didn't stay as they were. The lowest of those became RuF4* + F*, 0.22 eV below the given state, which may be short-lived.", "Another path has a saddle in rev-vdW-DF2, at +0.58 eV from this top."]}, "run_times": ["a search for a fragment's layers with the learned potential PET-MAD (74 atoms): 927 s on 16 vCPUs (AMD EPYC).", "anneals by molecular dynamics, and relaxations with a learned potential, and not DFT (68 atoms): 90 s on one shared H100.", "relaxations with a learned potential, and not DFT (68 atoms): 1 s on one shared H100.", "rev-vdW-DF2 relaxation of a slab in our DFT code, 5 runs (68 atoms): 54 to 114 s each on 16 vCPUs (AMD EPYC, Intel Xeon).", "rev-vdW-DF2 single point on a slab in our DFT code, with a search for lower electronic states, 3 runs (68 to 74 atoms): 30 to 862 s each on 16 vCPUs (AMD EPYC, Intel Xeon).", "a search for a fragment's poses with the learned potential PET-MAD (70 atoms): 726 s on 16 vCPUs (Intel Xeon).", "a search for a step's saddles with the learned potential PET-MAD, 2 runs (70 to 74 atoms): 859 to 1,493 s each on 16 vCPUs (Intel Xeon).", "a search for a fragment's poses among spectators with the learned potential PET-MAD (74 atoms): 490 s on 16 vCPUs (AMD EPYC).", "rev-vdW-DF2 search for a saddle and its ends in our DFT code, with the learned potential PET-MAD choosing the steps (74 atoms): 864 s on 16 vCPUs (AMD EPYC).", "r²SCAN+rVV10 single point on a slab in our DFT code, with a search for lower electronic states, 2 runs (68 to 74 atoms): 111 to 232 s each on 16 vCPUs (AMD EPYC, Intel Xeon).", "optB88-vdW single point on a slab in our DFT code, with a search for lower electronic states, 2 runs (68 to 74 atoms): 34 to 44 s each on 16 vCPUs (AMD EPYC).", "RPBE single point on a slab in our DFT code, with a search for lower electronic states, 2 runs (68 to 74 atoms): 34 to 94 s each on 16 vCPUs (AMD EPYC, Intel Xeon).", "rev-vdW-DF2 force constants of an adsorbate by finite differences in our DFT code (74 atoms): 466 s on 16 vCPUs (Intel Xeon)."]}